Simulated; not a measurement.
{"formula": "CsTlHgBr4", "space_group": "P2_1/m", "property": "orbital make-up of the electronic states", "method": {"name": "r²SCAN+rVV10, with Löwdin's projections of the states", "program": "our DFT code", "known_error": "In our tests on 61 crystals, our DFT code and VASP agreed within 0.05 eV on a centre and 1 point on a share nine times in ten, but another choice of orbitals often changes a share by 10 to 60% of itself, and typically moves a centre by 0.1 eV, or by 0.3 for an early metal's d and 0.7 for a metal's p."}, "notes": ["Our DFT code projects the states on free atoms' orbitals, made orthogonal by Löwdin's method, and our own script averages over energy, so counts and shares are approximate.", "A shell's centre is the mean energy of the middle 80% of its filled states, over all its element's atoms, and its marks are the means around their 10% and 90% points. Its count includes its share of the bonds, so a formally empty shell has one too.", "Energies are from the valence-band top, and states are counted down to −17 eV. A shell may have gaps between its marks, so its centre is a mean and needn't be a level. Weight in a distant band can pull a mark far out, and the centre too.", "The shares of the highest filled and the lowest empty state are means over any states that are degenerate with them. Those within 0.3 eV can differ, since a flatter band nearby can outweigh that state.", "The empty d shell of Cs isn't projected on, so the other atoms' shares take in part of that weight.", "These states are calculated without spin–orbit coupling, which would split Br 4p, Cs 5p, Hg 5d and Tl 6p.", "The remaining notes are on the crystal's structure and ground state.", "Without spin–orbit coupling, the gap in r²SCAN+rVV10 of a halide of Tl or Pb is typically about 10% too narrow."], "caution": "Some of these results are doubtful; see the notes after them.", "values": {"filled_shells": {"Cs 5p": {"electrons_per_atom": 6.0, "centre_eV": -6.94, "lower_mark_eV": -7.0, "upper_mark_eV": -6.7}, "Tl 6s": {"electrons_per_atom": 2.0, "centre_eV": -3.31, "lower_mark_eV": -4.5, "upper_mark_eV": -0.3}, "Tl 6p": {"electrons_per_atom": 0.8, "centre_eV": null, "lower_mark_eV": null, "upper_mark_eV": -0.9}, "Hg 5d": {"electrons_per_atom": 10.0, "centre_eV": -5.75, "lower_mark_eV": -6.0, "upper_mark_eV": -4.3}, "Br 4p": {"electrons_per_atom": 5.5, "centre_eV": -1.28, "lower_mark_eV": -3.5, "upper_mark_eV": -0.3}}, "shares_within_0.3_eV_of_the_valence_band_top_percent": {"Br 4p": 86, "Tl 6s": 9, "Hg 5d": 3, "Tl 6p": 1, "the rest": 1}, "shares_within_0.3_eV_of_the_conduction_band_bottom_percent": {"Br 4p": 36, "Tl 6p": 4, "the rest": 59}, "shares_of_the_highest_filled_state_percent": {"Br 4p": 74, "Tl 6s": 24, "Tl 6p": 1, "the rest": 1}, "shares_of_the_lowest_empty_state_percent": {"Br 4p": 33, "Tl 6s": 1, "the rest": 65}}, "structure": {"cell": {"a": 6.579, "b": 7.674, "c": 10.787, "beta": 114.41}, "sites": [["Cs", "2e", 0.2179, 0.25, 0.4227], ["Tl", "2e", 0.3362, 0.25, 0.9801], ["Hg", "2e", 0.7101, 0.25, 0.8015], ["Br", "2e", 0.8625, 0.25, 0.6174], ["Br", "2e", 0.9093, 0.25, 0.0663], ["Br", "4f", 0.4282, 0.5189, 0.744]], "relaxed_in": "r²SCAN+rVV10", "starting_structure": "a calculated one from the Alexandria database"}, "ground_state": {"method": "r²SCAN+rVV10", "program": "our DFT code", "energy_above_hull_meV_per_atom": 23, "magnetic_order": "none"}, "notes_on_the_results": {"notes": ["Part of Tl 6p lies far down, among the s bands, which pull its lower mark down to −13.9 eV, and can pull its centre too, which comes out at −3.84 eV, so neither is given as a value.", "The highest energy at which Cs 5p holds most of the states is −6.81 eV, and the next band begins 0.80 eV above that.", "The rest of the states lies in shells that aren't named, such as most elements' outer s, or in no orbital, as between the atoms. At the conduction-band bottom it is so large that the named shells are a poor description. Most metals' empty p shells aren't projected on, so their neighbours' counts and shares take in part of that weight.", "The remaining notes are on the crystal's structure and ground state.", "The crystal's relaxation moved far from the starting structure."]}, "run_times": {"this_property": ["Our DFT code, r²SCAN+rVV10 single point with density of states (14 atoms, 48 k-points, 432-point k-mesh for the density of states): 40 s on 16 vCPUs (Intel Xeon)."]}}